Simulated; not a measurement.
{"material": "P6₃/mmc Ru(10-10) on P6₃/mmc TiSe(10-10)", "family": "joints between two conductors", "design": {"substrate": "TiSe", "film": "Ru", "fit": 1}, "method": "One abrupt interface between two stoichiometric slabs in vacuum, at 0 K, with the film strained to the substrate. Indices are on the axes of each space group's standard setting. Each crystal was relaxed beforehand in r²SCAN+rVV10 in VASP. The learned potential PET-MAD ranked its faces and endings, and with D3 chose the arrangement, and but for magnetic metals and some other magnets set the film's thinning and inner displacements and each slab's far face, which DFT holds as they are. r²SCAN+rVV10 in our DFT code (PAW, 480 eV, dipole correction) relaxed up to 6 Å on each side of the interface, and the same atoms of each slab alone, for up to three pairs of endings. The values are those of the pair with the highest work of separation less the cost of its two cuts, which is the potential's less what the bare slabs gain in DFT.", "check_against_measurements": {"summary": "The works were compared with published values for 30 pairs. The 6 pairs of solid elements, whose values rest on estimated surface energies, were 0.27 J/m² off (root mean square), but the 24 of a metal on a carbide, nitride or boride, mostly measured as liquid drops and then raised by 28% (the median by which the solid metals' calculated surface energies exceed their liquids' measured surface tensions), were 1.3 J/m² too high on average, and their differences hardly beat predicting none (1.15 against 1.26 J/m²). The work functions of 41 faces, nearly all of elements, were 0.31 eV off, and 0.11 eV too low on average. Works between other compounds, and the distance, are unchecked. About a fifth of the library was added after this comparison: most of its magnets, ordered alloys and semimetals, every crystal of over 24 atoms, and those with Pr, Nd or a noble gas.", "properties": {"work of separation": {"bar": "missed, with an error in a change of 1.18 J/m², against a bar of 0.45 and 1.44 for predicting no change", "least_change_taken_as_resolved": "1.45 J/m²"}, "contact potential": {"bar": "missed, with an error in a change of 0.41 eV, against a bar of 0.30 and 0.82 for predicting no change", "least_change_taken_as_resolved": "0.45 eV"}}}, "warnings": ["Nothing tests how far the two crystals would react in time, or whether this interface could be grown. Other faces, endings or oxygen contents can give very different values."], "caution": "Some of these results are doubtful; see the notes after them.", "substrate": {"formula": "TiSe", "space_group": "P6_3/mmc", "lattice_lengths_A": [3.415, 3.415, 6.753], "face": "(10-10)", "cells_in_the_ending": 1, "outer_planes_before_relaxing": "Se, Ti₂ at 1.0 Å, Se at 2.0 Å, Se at 3.0 Å", "on_the_relaxed_bare_face": "each element's outermost atom lies at a depth of 0.0 Å for Se and 1.3 Å for Ti", "bare_work_function_eV": 3.94}, "film": {"formula": "Ru", "space_group": "P6_3/mmc", "lattice_lengths_A": [2.699, 2.699, 4.267], "face": "(10-10)", "cells_in_the_ending": 1, "outer_planes_before_relaxing": "Ru, Ru at 0.8 Å, Ru at 2.3 Å", "note": "The lattice lengths are the unstrained crystal's, and the bare levels the strained film's.", "bare_work_function_eV": 4.86}, "fit": "8 cells of Ru(10-10) on 4 of TiSe(10-10), with [2-42-3] along [1-210], in 92.2 Å² and 144 atoms; the film is strained by +1.3% and −1.2% in the plane and +0.1% along its normal", "values": {"work_of_separation_J_per_m2": 3.33, "shortest_distance_across_A": 2.37, "contact_potential_eV": 0.92}, "standard_errors": {}, "definitions": {"work_of_separation_J_per_m2": "The energy to part the interface into two relaxed slabs, with the film still strained.", "shortest_distance_across_A": "The shortest distance between an atom of the substrate and one of the film.", "contact_potential_eV": "The film's work function less the substrate's, on the bare faces that join."}, "search": ["the learned potential PET-MAD, with D3's dispersion, relaxed 32 placings, and has a work of separation of 3.34 J/m² for this one", "TiSe ends, before relaxing and in one cell of its face, in Se, Ti₂ at 1.0 Å, Se at 2.0 Å, Se at 3.0 Å", "Ru ends, before relaxing and in one cell of its face, in Ru, Ru at 0.8 Å, Ru at 2.3 Å"], "other_endings": [], "bonding": "shortest distance across 2.37 Å (Ru–Se, the film's atom first); contacts within 1.17 times their covalent radii and 0.7 Å of both atoms' shortest: Ru–Se 10.8 per nm² at 2.37–2.95 Å, Ru–Ti 26.0 per nm² at 2.38–3.04 Å", "structure": {"cell_A": [[-6.829, 0.0, 0.0], [-3.415, -13.506, 0.0], [0.0, 0.0, 35.84]], "symbols": "Se Ti Ti Se Se Ti Ti Se Se Ti Ti Se Se Ti Ti Se Se Ti Ti Se Se Ti Ti Se Se Ti Ti Se Se Ti Ti Se Se Ti Ti Se Se Ti Ti Se Se Ti Ti Se Se Ti Ti Se Se Ti Ti Se Se Ti Ti Se Se Ti Ti Se Se Ti Ti Se Ru Ru Ru Ru Ru Ru Ru Ru Ru Ru Ru Ru Ru Ru Ru Ru Ru Ru Ru Ru Ru Ru Ru Ru Ru Ru Ru Ru Ru Ru Ru Ru Ru Ru Ru Ru Ru Ru Ru Ru Ru Ru Ru Ru Ru Ru Ru Ru Ru Ru Ru Ru Ru Ru Ru Ru Ru Ru Ru Ru Ru Ru Ru Ru Ru Ru Ru Ru Ru Ru Ru Ru Ru Ru Ru Ru Ru Ru Ru Ru", "substrate_atoms": 64, "positions_from_the_learned_potential_A": [[-6.83, -5.07, 6.63], [-5.12, -6.56, 7.91], [-5.12, -3.57, 7.91], [-3.42, -1.69, 8.5], [-5.13, -5.06, 9.82], [-3.42, -6.8, 10.62], [-3.42, -3.34, 10.62], [-5.12, -1.69, 11.63], [-6.82, -5.01, 12.64], [-5.18, -6.74, 13.53], [-5.09, -3.33, 13.56], [-3.41, -1.69, 14.69], [-5.01, -5.15, 15.73], [-6.79, -6.77, 16.64], [-6.63, -4.04, 17.65], [-5.08, -1.78, 17.57], [-3.42, -5.07, 6.63], [-1.71, -6.56, 7.91], [-1.71, -3.57, 7.91], [-6.83, -1.69, 8.5], [-1.71, -5.06, 9.82], [-6.83, -6.8, 10.62], [-6.83, -3.34, 10.62], [-1.71, -1.69, 11.63], [-3.4, -5.05, 12.66], [-8.47, -6.74, 13.53], [-1.69, -3.33, 13.58], [-6.8, -1.7, 14.67], [-1.59, -4.91, 15.73], [-3.89, -6.74, 17.73], [-3.33, -3.64, 17.19], [-1.67, -1.5, 17.5], [-6.83, -11.82, 6.63], [-5.12, -13.31, 7.91], [-5.12, -10.33, 7.91], [-3.42, -8.44, 8.5], [-5.13, -11.82, 9.82], [-6.83, -0.04, 10.62], [-3.42, -10.09, 10.62], [-5.12, -8.44, 11.63], [-6.84, -11.85, 12.65], [-1.68, -0.04, 13.57], [-5.12, -10.15, 13.54], [-3.47, -8.43, 14.48], [-5.18, -11.9, 15.62], [-6.86, -13.19, 17.17], [-7.77, -10.45, 17.85], [-5.56, -8.9, 17.54], [-3.42, -11.82, 6.63], [-8.54, -13.31, 7.91], [-8.54, -10.33, 7.91], [-6.83, -8.44, 8.5], [-8.54, -11.82, 9.82], [-3.42, -0.04, 10.62], [-6.83, -10.09, 10.62], [-8.54, -8.44, 11.63], [-3.41, -11.85, 12.63], [-5.14, -0.05, 13.58], [-8.58, -10.13, 13.56], [-6.82, -8.43, 14.55], [-8.62, -11.8, 15.72], [-3.64, -12.67, 17.67], [-3.55, -10.04, 16.49], [-8.78, -8.19, 17.04], [-4.06, -7.45, 29.21], [-8.54, -8.3, 28.54], [-3.0, -6.61, 27.02], [-7.48, -7.45, 26.25], [-4.06, -7.45, 24.67], [-8.55, -8.29, 23.88], [-2.98, -6.6, 22.3], [-7.44, -7.45, 21.55], [-4.13, -7.44, 20.08], [-8.57, -8.29, 19.39], [-6.2, -9.14, 29.21], [-3.85, -9.99, 28.54], [-5.13, -8.3, 27.02], [-2.78, -9.14, 26.25], [-6.2, -9.14, 24.67], [-3.86, -9.98, 23.93], [-5.15, -8.31, 22.37], [-2.83, -9.15, 21.6], [-6.14, -9.16, 19.95], [-3.74, -10.14, 18.92], [-2.36, -0.7, 29.21], [-6.84, -1.54, 28.54], [-4.7, -13.36, 27.02], [-5.77, -0.7, 26.25], [-2.36, -0.7, 24.67], [-6.83, -1.54, 23.88], [-4.72, -13.36, 22.33], [-5.78, -0.7, 21.6], [-2.38, -0.71, 20.02], [-6.83, -1.55, 19.29], [-8.33, -10.83, 29.21], [-5.98, -11.67, 28.54], [-7.26, -9.99, 27.02], [-4.92, -10.83, 26.25], [-8.33, -10.83, 24.67], [-5.98, -11.67, 23.88], [-7.26, -9.97, 22.33], [-4.91, -10.81, 21.6], [-8.35, -10.82, 20.13], [-5.96, -11.73, 19.23], [-4.49, -2.39, 29.21], [-2.14, -3.23, 28.54], [-3.42, -1.54, 27.02], [-1.07, -2.39, 26.25], [-4.49, -2.39, 24.67], [-2.15, -3.23, 23.9], [-3.42, -1.54, 22.3], [-1.05, -2.39, 21.6], [-4.47, -2.34, 20.02], [-2.1, -3.32, 19.21], [-3.64, -12.52, 29.21], [-8.12, -13.36, 28.54], [-9.4, -11.67, 27.02], [-7.05, -12.52, 26.25], [-3.64, -12.52, 24.67], [-8.11, -13.37, 23.91], [-9.41, -11.68, 22.41], [-7.05, -12.52, 21.56], [-3.64, -12.47, 20.09], [-8.16, -13.23, 19.16], [-6.62, -4.07, 29.21], [-4.28, -4.92, 28.54], [-5.56, -3.23, 27.02], [-3.21, -4.08, 26.25], [-6.62, -4.07, 24.67], [-4.28, -4.92, 23.89], [-5.53, -3.22, 22.33], [-3.2, -4.06, 21.55], [-6.63, -4.14, 20.08], [-4.29, -4.88, 19.24], [-1.93, -5.76, 29.21], [-6.41, -6.61, 28.54], [-7.69, -4.92, 27.02], [-5.34, -5.76, 26.25], [-1.93, -5.76, 24.67], [-6.41, -6.6, 23.92], [-7.71, -4.94, 22.36], [-5.35, -5.78, 21.64], [-1.92, -5.76, 20.01], [-6.42, -6.54, 18.99]], "relaxed_positions_A": [[-6.83, -5.07, 6.63], [-5.12, -6.56, 7.91], [-5.12, -3.57, 7.91], [-3.42, -1.69, 8.5], [-5.13, -5.06, 9.82], [-3.42, -6.8, 10.62], [-3.42, -3.34, 10.62], [-5.12, -1.69, 11.63], [-6.83, -4.99, 12.64], [-5.3, -6.75, 13.57], [-5.09, -3.34, 13.56], [-3.42, -1.68, 14.65], [-5.04, -5.16, 15.77], [-6.79, -6.78, 16.71], [-6.6, -4.01, 17.74], [-5.08, -1.71, 17.54], [-3.42, -5.07, 6.63], [-1.71, -6.56, 7.91], [-1.71, -3.57, 7.91], [-6.83, -1.69, 8.5], [-1.71, -5.06, 9.82], [-6.83, -6.8, 10.62], [-6.83, -3.34, 10.62], [-1.71, -1.69, 11.63], [-3.41, -5.09, 12.67], [-8.38, -6.75, 13.59], [-1.71, -3.34, 13.6], [-6.81, -1.69, 14.61], [-1.59, -4.9, 15.78], [-3.91, -6.75, 17.75], [-3.36, -3.63, 17.25], [-1.67, -1.55, 17.5], [-6.83, -11.82, 6.63], [-5.12, -13.31, 7.91], [-5.12, -10.33, 7.91], [-3.42, -8.44, 8.5], [-5.13, -11.82, 9.82], [-6.83, -0.04, 10.62], [-3.42, -10.09, 10.62], [-5.12, -8.44, 11.63], [-6.85, -11.81, 12.65], [-1.71, -0.03, 13.58], [-5.03, -10.15, 13.58], [-3.49, -8.38, 14.5], [-5.15, -11.9, 15.64], [-6.83, -13.19, 17.17], [-7.79, -10.43, 17.87], [-5.59, -8.92, 17.57], [-3.42, -11.82, 6.63], [-8.54, -13.31, 7.91], [-8.54, -10.33, 7.91], [-6.83, -8.44, 8.5], [-8.54, -11.82, 9.82], [-3.42, -0.04, 10.62], [-6.83, -10.09, 10.62], [-8.54, -8.44, 11.63], [-3.42, -11.87, 12.63], [-5.12, -0.04, 13.57], [-8.69, -10.12, 13.6], [-6.82, -8.5, 14.58], [-8.63, -11.81, 15.75], [-3.67, -12.7, 17.75], [-3.57, -10.04, 16.53], [-8.81, -8.18, 17.06], [-4.03, -7.45, 29.27], [-8.51, -8.29, 28.61], [-2.96, -6.6, 27.08], [-7.45, -7.45, 26.32], [-4.03, -7.45, 24.73], [-8.51, -8.29, 23.93], [-2.95, -6.59, 22.36], [-7.42, -7.45, 21.61], [-4.08, -7.45, 20.14], [-8.54, -8.28, 19.41], [-6.16, -9.13, 29.27], [-3.82, -9.98, 28.61], [-5.1, -8.29, 27.08], [-2.75, -9.13, 26.32], [-6.16, -9.13, 24.73], [-3.83, -9.98, 23.99], [-5.11, -8.29, 22.42], [-2.78, -9.14, 21.65], [-6.11, -9.14, 20.03], [-3.74, -10.1, 19.04], [-2.32, -0.69, 29.27], [-6.8, -1.54, 28.61], [-4.67, -13.36, 27.08], [-5.74, -0.69, 26.32], [-2.32, -0.69, 24.73], [-6.8, -1.54, 23.94], [-4.68, -13.35, 22.39], [-5.75, -0.69, 21.65], [-2.33, -0.7, 20.07], [-6.8, -1.54, 19.31], [-8.3, -10.82, 29.27], [-5.95, -11.67, 28.61], [-7.23, -9.98, 27.08], [-4.88, -10.82, 26.32], [-8.3, -10.82, 24.73], [-5.95, -11.66, 23.95], [-7.23, -9.98, 22.37], [-4.87, -10.81, 21.65], [-8.32, -10.82, 20.16], [-5.95, -11.72, 19.28], [-4.46, -2.38, 29.27], [-2.11, -3.23, 28.61], [-3.39, -1.54, 27.08], [-1.04, -2.38, 26.32], [-4.46, -2.38, 24.73], [-2.12, -3.22, 23.96], [-3.39, -1.54, 22.37], [-1.02, -2.37, 21.66], [-4.45, -2.34, 20.07], [-2.1, -3.27, 19.31], [-3.6, -12.51, 29.27], [-8.09, -13.36, 28.61], [-9.37, -11.67, 27.08], [-7.02, -12.51, 26.32], [-3.6, -12.51, 24.73], [-8.08, -13.36, 23.97], [-9.37, -11.67, 22.45], [-7.02, -12.51, 21.61], [-3.61, -12.47, 20.15], [-8.09, -13.25, 19.26], [-6.59, -4.07, 29.27], [-4.24, -4.91, 28.61], [-5.52, -3.23, 27.08], [-3.18, -4.07, 26.32], [-6.59, -4.07, 24.73], [-4.24, -4.91, 23.95], [-5.5, -3.22, 22.39], [-3.16, -4.06, 21.62], [-6.59, -4.13, 20.14], [-4.23, -4.89, 19.3], [-1.9, -5.76, 29.27], [-6.38, -6.6, 28.61], [-7.66, -4.92, 27.08], [-5.31, -5.76, 26.32], [-1.9, -5.76, 24.73], [-6.38, -6.6, 23.98], [-7.67, -4.93, 22.41], [-5.32, -5.77, 21.69], [-1.88, -5.74, 20.08], [-6.35, -6.53, 19.12]], "largest_force_eV_per_A": 0.063}, "notes_on_the_results": {"warnings": ["The joined cell has rearranged, moving an atom of Ti in TiSe by 1.7 Å, and another search could end elsewhere.", "The calculated cell of TiSe differs in shape from its measured one by over 5%, so the fit and the strains may not be the real crystal's."]}, "run_times": ["structure search with the learned potential PET-MAD and D3 (144 atoms): 291 s on 16 vCPUs (AMD EPYC).", "r²SCAN+rVV10 relaxation of a slab in our DFT code, 3 runs (64 to 144 atoms): 112 to 1,277 s each on 16 vCPUs (AMD EPYC, Intel Xeon).", "r²SCAN+rVV10 single point of a slab in our DFT code (144 atoms): 467 s on 60 vCPUs (AMD EPYC).", "r²SCAN+rVV10 single point of a slab in our DFT code, 2 runs (64 to 80 atoms): 121 to 279 s each on 16 vCPUs (AMD EPYC, Intel Xeon)."]}